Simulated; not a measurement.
{"formula": "FeSe2", "space_group": "Pnnm", "property": "point defect", "of": {"defect": "F on Se's site"}, "method": {"name": "HSE06 supercell at one k-point, with the atoms held where r²SCAN left them after a search in PBEsol, and corrected for its size", "program": "VASP 6.6.1, with our DFT code for the band gap and the permittivities, our DFT code for the step to the valence-band top, and pydefect 0.10.1 for the correction", "known_error": "Twenty donors' levels were 0.13 eV from measured ones on average, but the eight deeper than 0.1 eV were 0.3 off and the worst 1.2. Any check of this hybrid's levels against measurement, here or in the notes, used r²SCAN's step from the supercell's highest filled level to the valence-band top. None was repeated with the hybrid's own step, which is used here. That step is calculated in our DFT code, and is taken to be the same in VASP."}, "notes": ["Charges from +1 to −3 were calculated, in a supercell of 48 atoms whose images lie 9.6 Å apart. There, at one mean-value k-point, away from Γ, VASP relaxed 20 defect structures with PBEsol, and then, with r²SCAN, the best at each charge that the defect held. A relaxation stops, often at its first step in the second functional, once it is predicted to gain under 4 meV more in the first or 8 meV in the second, and that gain is counted. One that runs out of steps may have up to 50 meV left. The size correction (after Kumagai and Oba) uses a static permittivity of 18 to 27 by axis.", "Only the nearest neighbours are listed, so longer bonds may be left out.", "HSE06 may make the gap of a non-magnetic compound of Fe far too wide, as it does pyrite's by over 1 eV, so levels may lie nearer one edge or both than is given."], "caution": "Some of these results are doubtful; see the notes after them.", "values": {"host_band_gap_eV": 1.59, "stable_charges": [0, -1, -2], "transition_levels": [{"charges": "0/-1", "above_valence_band_eV": 1.08, "below_conduction_band_eV": 0.51}, {"charges": "-1/-2", "above_valence_band_eV": 1.43, "below_conduction_band_eV": 0.16}]}, "structure": {"cell": {"a": 4.783, "b": 5.759, "c": 3.583}, "sites": [["Fe", "2a", 0, 0, 0], ["Se", "4g", 0.2133, 0.3697, 0]], "relaxed_in": "r²SCAN", "starting_structure": "a measured one from the Crystallography Open Database"}, "ground_state": {"method": "r²SCAN", "program": "our DFT code", "energy_above_hull_meV_per_atom": null, "magnetic_order": "none"}, "notes_on_the_results": {"notes": ["VASP then ran HSE06 on four of the defect's structures and on the perfect cell, with the atoms held. Those are the states that were stable in r²SCAN or might become so, and the hybrid hasn't tested any other charge. The valence-band top is the perfect cell's highest level, moved by HSE06's own step from its k-point to the true top, and the gap of 1.6 eV is HSE06's by our DFT code. The step from the perfect cell's highest filled level to the valence-band top is 0.40 eV, by two HSE06 runs in our DFT code on r²SCAN's structures: the perfect supercell at its one k-point, and the crystal's own cell on a k-mesh. Having only one k-point shifts that level, usually downwards through the exact exchange, and counting the step from it cancels that error.", "As the Fermi level rises through the gap, the defect's charge goes from 0 to −1, then −2. (0/−1) lies 1.08 eV above the valence-band top and 0.51 eV below the conduction-band bottom. (−1/−2) lies 1.43 eV above the valence-band top and 0.16 eV below the conduction-band bottom. No positive state was found to be stable in the gap (though the crossing (+1/0) lies only 0.01 eV inside the valence band).", "Counting from the valence-band top, the study from r²SCAN's energies, in the same gap, has (+1/0) at 0.43 eV; (0/−1) at 0.93 eV; (−1/−2) at 1.18 eV.", "At a charge of 0, with one unpaired electron and 79% of the atoms' spin on one Se and three Fe, it has 3 Fe at 2.14 to 2.48 Å, where Se had 3 Fe at 2.37 Å and 1 Se at 2.53 Å (of which 1 Se is now 2.89 Å away), and lies 0.3 Å off the site. At a charge of −1, it has 3 Fe at 2.13 to 2.48 Å, where Se had 3 Fe at 2.37 Å and 1 Se at 2.53 Å (of which 1 Se is now 2.89 Å away), and lies 0.5 Å off the site. At a charge of −2, with one unpaired electron and 79% of the atoms' spin on one Fe, it has 2 Fe at 2.10 Å, where Se had 3 Fe at 2.37 Å and 1 Se at 2.53 Å (of which 1 Fe is now 2.76 Å away and 1 Se is now 2.85 Å away), and lies 0.5 Å off the site.", "At a charge of +1, HSE06 leaves a force of 1.0 eV/Å, net of any in the perfect cell, on an atom of a localised state that misses being stable by 0.01 eV, so that state might gain up to some tenths of an eV by relaxing.", "That near the conduction-band bottom, and at so high a charge, (−1/−2) may not lie in the gap at all, given the error of the correction for the cell's size.", "The remaining notes are on the crystal's structure and ground state.", "At its size, the gap in r²SCAN is typically 20 to 40% too narrow, by our tests, and can be under half the real one."]}, "run_times": {"this_property": ["Our DFT code, r²SCAN single point (6 atoms, 90 k-points): 5 s on 4 vCPUs (AMD EPYC).", "Our DFT code, HSE06 single point with band energies (6 atoms, 192 k-points, bands at 8 k-points): 1.9 min on 16 vCPUs (AMD EPYC).", "Our DFT code, r²SCAN single point with band energies (6 atoms, 250 k-points, bands at 4 k-points): 8 s on 4 vCPUs (AMD EPYC).", "Our DFT code, r²SCAN DFPT Γ-point phonons, permittivity and Born charges with their ground state (6 atoms, 240 k-points, further k-points of its own for the field's response): 24 s on 16 vCPUs (AMD EPYC).", "pydefect, finite-size charge corrections, 25 runs: 2 to 3 s each on 4 vCPUs (AMD EPYC), summing to 53 s.", "Our DFT code, HSE06 single point of the perfect supercell for the step to the valence-band top (48 atoms, 1 k-point): 37 s on 16 vCPUs (Intel Xeon).", "Our DFT code, HSE06 single point with band edges for the step to the valence-band top (6 atoms, 210 k-points): 21 s on 16 vCPUs (Intel Xeon).", "Its runs, timed or not, include those on the perfect crystal, and the semilocal search for the defect's structures."]}}